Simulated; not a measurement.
{"property": "capture of carriers at a defect's level", "host": "bixbyite In₂O₃", "formula": "In2O3", "space_group": "Ia-3", "defect": "N on a site of O next to Ti on a site of In", "symbol": "N_O–Ti_In", "level": "(+1/0)", "lies_on": "site 2 of In's 2 kinds (6 O at a mean 2.19 Å in the crystal)", "series": ["Capture at the levels of N_O–Ti_In in bixbyite In₂O₃", "Capture at the (+1/0) level of N_O in bixbyite In₂O₃, alone and with a neighbouring defect", "Capture at the (+1/0) level of Ti_In in bixbyite In₂O₃, alone and with a neighbouring defect"], "method": "Every value is calculated by DFT, and not measured, in our plane-wave PAW DFT code. Each is under its method's name: the screened hybrid HSE06; DD-r²SCAN, which is r²SCAN with a share of 1/ε∞ = 0.232 of unscreened exact exchange; the middle-range hybrid HISS; or plain r²SCAN, whose gap is too narrow. The cell has 160 sites, on r²SCAN's lattice, with one mean-value k-point and smooth cutoffs centred on 510 eV (HSE06 and HISS) and 540 eV (DD-r²SCAN and r²SCAN). Each charge's start came from a search of many sites, shapes and spins in r²SCAN and HSE06, on an earlier build. HSE06 relaxed those starts. To find two states that a downhill path joins, one charge's structure is then given the other charge and relaxed. Each method relaxed both states at those spins, and followed each along the line through the minima, with closed shells kept unpolarised. Lower electronic states were searched for at both minima's structures, and not at the other points. The points take a looser SCF tolerance than the default, which moved a test's energy by under 0.2 meV. Where the carrier leaves its orbital on the defect, the difference of the two curves is extended as a straight line. Levels have Kumagai and Oba's correction (Phys. Rev. B 89, 195205), and count from that method's own band edges. The ions beyond the cell are added, as a second vibration that a point charge displaces, to the relaxation energies, Huang–Rhys factors, light, barriers and cross-sections. Cross-sections follow Alkauskas, Yan and Van de Walle (Phys. Rev. B 90, 075202), on each method's anharmonic curves. All take HSE06's electron–phonon coupling with the bands within 26 meV of the edge, uncorrected for the cell's charge, and a point charge's Sommerfeld factor at HSE06's harmonic mean mass. That analysis is by our own code. There is no spin–orbit coupling, dispersion term, vibrational entropy or narrowing of the gap by vibrations.", "lab_check": {"result": "This kind missed most of the marks that were set before it was compared with measurements. Only its levels passed. The figures are HSE06's, mostly for Si, Ge and GaN, and no gate oxide or silicon nitride was checked.", "levels": "Passed in HSE06 and DD-r²SCAN, and missed in the other two. 55 of 57 were found, and missed by 0.13 eV on average (10% of the gap), and by up to 0.67. DD-r²SCAN's missed by 0.13, HISS's by 0.18 and r²SCAN's by 0.28. Differences within a host missed by 0.14 eV, which is 90% of their mean size, though those over 0.2 eV had the right sign in 93% of pairs. The only three in oxides (Ga₂O₃ and ZnO) were all about 0.4 eV too shallow (34 to 71% of their depth). HSE06's gaps of GaN and AlN are 8% too narrow, and the other hybrids' 5 to 16% too wide. Oxides' gaps may be further off.", "relaxation_energies": "Missed. 20 were too large by 0.17 eV on average (53% of the measured mean), as an offset and not a factor, and the other hybrids' were larger still. In GaN about 0.07 eV of that comes from how the measured ones are defined. Changes within a host were good to 28%, and those over 0.1 eV had the right sign in 96% of pairs. Ten phonon energies were 37% too low, largely as they leave out the ions beyond the cell.", "light": "Missed. All 16 energies were too low, by 0.45 eV on average (17%; DD-r²SCAN's missed by 12% and HISS's by 11%) and by up to 1.3 in ZnO, though changes over 0.2 eV within a host all had the right sign. Ten widths in GaN were within 11% on average, but their order was unreliable.", "cross_sections": "Missed badly. 30 of 44 got a value. The 16 that release under three times their relaxation energy were off by a median factor of 10, and by up to 10⁵. The other 14 were off by a median factor of about 6,000, and by up to 10¹⁰ or more, nearly all too low, as were all 7 at attractive centres.", "barriers": "Missed. The cross-sections' own had a value for only 11, which missed by 0.02 eV on average, or as much as their size. Of the 16 classical barriers on the curves, 8 were under 0.1 eV, and the rest were 0.12 to 2.3 eV. So a high barrier or a small cross-section here doesn't show that the real capture is slow."}, "known_error": "A random sample, of 69 levels of 25 defects, was repeated in HSE06 in a cell about twice as large, at one k-point. In gaps over 2 eV the levels moved by 0.3% of the gap on average, the relaxation energies by 1.5% of their mean and the barriers by 5% of theirs. In narrower gaps those were 1.3%, 7% and 27%, the last mostly in a few cases. Cross-sections typically moved under twofold, but at worst by over 10⁵ (in Ge). By the later, fuller set of those repeats, about one in nine distances between the minima, and one in seven Huang–Rhys factors, moved by 10% or more. Searching 26 crossings in all coordinates changed their barriers by about 20% of their mean, and lowered 5 by over 0.1 eV. In a small cell, VASP's HSE06 repeated 172 sums of the two relaxation energies to 0.3% of their mean in the wider gaps, and to 0.5% in the narrower. In one more it ended in another electronic state, and was 55% higher. A barrier that rests on an extended curve is rough. Searching 61 defects again, with three times the random moves, found a lower state at 7 of their 183 stable charges (4%).", "definitions": "Q is the mass-weighted distance along the straight line from the higher charge's minimum (x = 0) to the lower's (x = 1). A charge's relaxation energy is its energy at the other's structure above its own minimum. Its phonon energy is from the cell's curvature along Q about that minimum, and its Huang–Rhys factor counts the phonons in its relaxation. A barrier on the curves is the least classical energy at which the two states meet, with the carrier at its band's edge. Tunnelling or a crossing off the line can make a real activation energy far lower, and a repulsive centre's field adds to it. Marcus's is (released − λ)²/4λ, for the mean relaxation energy λ, where the two are within twofold. A capture is inverted if it releases more than the final charge's relaxation energy. Light's energies are vertical ones, between the level and that band's edge. They're given where they lie in the gap and both charges keep the carrier on the defect, and don't show that it glows. A width is at half height, for a Gaussian. It takes one vibration along the line for all those in the cell, and so is narrower than they would give wherever soft and stiff ones both take part. A cross-section is for direct capture by many phonons alone, into one final structure, and is the coefficient over √(3kT/m), with the density-of-states mass. It leaves out capture through excited or hydrogen-like states, other vibrations, Auger capture and light, so a real one can be far larger. The carrier is taken to be in its band, though many oxides trap holes by themselves. A host's atom between the sites, with an empty site beside it, has sometimes just swung aside by about 1 Å, with its bonds whole. A small v is a vacancy.", "notes_with_values_in_HSE06_unless_they_name_another_method": ["In this host HSE06 traps a hole with no defect, about 0.12 eV from its band's edge. So a defect binds one only by as much as its level is deeper than that.", "Some of these results are doubtful; see the notes after them."], "band_gap_eV": {"HSE06": 2.6, "DD-r²SCAN": 3.52, "HISS": 3.55, "r²SCAN": 1.67}, "level_above_valence_band_eV": {"HSE06": 1.58, "DD-r²SCAN": 2.16, "HISS": 2.17, "r²SCAN": 0.91}, "distance_between_the_minima_u½Å": {"HSE06": 2.51, "DD-r²SCAN": 2.57, "HISS": 2.69, "r²SCAN": 2.31}, "longest_move_of_an_atom_Å": {"HSE06": 0.17, "DD-r²SCAN": 0.18, "HISS": 0.18, "r²SCAN": 0.16}, "part_of_each_relaxation_energy_from_ions_beyond_the_cell_eV": 0.22, "states": [{"charge": 1, "net_spin_μB": 1, "structure_in_HSE06": "One N lies 0.33 Å from a 4-fold site of O, with 1 Ti at 2.02 Å, 3 In at 2.21 to 2.49 Å and 2 O at 2.58 to 2.68 Å. One Ti lies on a 6-fold site of In, with 5 O at 1.90 to 2.19 Å and 1 N at 2.02 Å. Those two atoms are 2.02 Å apart.", "relaxation_energy_eV": {"HSE06": 1.01, "DD-r²SCAN": 1.12, "HISS": 1.22, "r²SCAN": 0.82}, "phonon_energy_meV": {"HSE06": 33, "DD-r²SCAN": 34, "HISS": 34, "r²SCAN": 32}, "Huang_Rhys_factor": {"HSE06": 27.0, "DD-r²SCAN": 30.0, "HISS": 33.0, "r²SCAN": 22.0}}, {"charge": 0, "net_spin_μB": 0, "structure_in_HSE06": "One N lies on a 4-fold site of O, with 1 Ti at 1.88 Å, 3 In at 2.18 to 2.26 Å and 2 O at 2.68 to 2.71 Å. One Ti lies on a 6-fold site of In, with 1 N at 1.88 Å and 5 O at 1.96 to 2.21 Å. Those two atoms are 1.88 Å apart.", "relaxation_energy_eV": {"HSE06": 1.1, "DD-r²SCAN": 1.19, "HISS": 1.29, "r²SCAN": 0.94}, "phonon_energy_meV": {"HSE06": 36, "DD-r²SCAN": 37, "HISS": 37, "r²SCAN": 36}, "Huang_Rhys_factor": {"HSE06": 27.0, "DD-r²SCAN": 29.0, "HISS": 32.0, "r²SCAN": 23.0}}], "electron_capture": {"reaction": "N_O–Ti_In(+1) + e⁻ → N_O–Ti_In(0)", "centre": "attractive", "energy_released_eV": {"HSE06": 1.03, "DD-r²SCAN": 1.36, "HISS": 1.38, "r²SCAN": 0.76}, "barrier_on_the_curves_eV": {"HSE06": 0.0, "DD-r²SCAN": 0.01, "HISS": 0.0, "r²SCAN": 0.01}, "Marcus's_barrier_eV": {"HSE06": 0.0, "DD-r²SCAN": 0.01, "HISS": 0.0, "r²SCAN": 0.0}, "emitted_light_eV": {"DD-r²SCAN": 0.17, "HISS": 0.09}, "absorbed_light_that_frees_the_carrier_eV": {"HSE06": 2.04, "DD-r²SCAN": 2.48, "HISS": 2.6, "r²SCAN": 1.58}, "doubts_on_the_cross_section": "The coupling along the line is very weak, as it is where symmetry forbids it, so other vibrations, or a band just past the edge, may carry the capture. An attractive centre often captures much faster through its hydrogen-like states.", "direct_multiphonon_cross_section_at_300_K_cm²": {"HSE06": 1.8e-16, "DD-r²SCAN": 1.9e-16, "HISS": 2.2e-16, "r²SCAN": 1.2e-16}, "its_range_among_the_hybrids_in_decades": 0.1, "in_HSE06": {"coupling_eV_per_u½Å": 0.0019, "coupling_taken_at": "N_O–Ti_In(0)", "Sommerfeld_factor_at_300_K": 7.3, "coefficient_at_300_K_cm³_per_s": 4.6e-09, "cross_section_cm²": {"150 K": 4.3e-16, "450 K": 1.1e-16}, "its_activation_energy_near_300_K_eV": -0.03}}, "hole_capture": {"reaction": "N_O–Ti_In(0) + h⁺ → N_O–Ti_In(+1)", "centre": "neutral", "energy_released_eV": {"HSE06": 1.58, "DD-r²SCAN": 2.16, "HISS": 2.17, "r²SCAN": 0.91}, "barrier_rests_on_an_extended_curve_in": "DD-r²SCAN, HISS and r²SCAN", "barrier_on_the_curves_eV": {"r²SCAN": 0.0}, "Marcus's_barrier_eV": {"HSE06": 0.06, "DD-r²SCAN": 0.22, "HISS": 0.17, "r²SCAN": 0.0}, "emitted_light_eV": {"HSE06": 0.56, "DD-r²SCAN": 1.04, "HISS": 0.94, "r²SCAN": 0.09}, "its_width_at_0_K_eV": {"DD-r²SCAN": 0.49, "HISS": 0.51}, "absorbed_light_that_frees_the_carrier_eV": {"DD-r²SCAN": 3.35, "HISS": 3.46}, "direct_multiphonon_cross_section_at_300_K_cm²": {"HSE06": 2.4e-16, "DD-r²SCAN": 1.4e-18, "HISS": 9.8e-18, "r²SCAN": 2.7e-15}, "its_range_among_the_hybrids_in_decades": 2.2, "in_HSE06": {"coupling_eV_per_u½Å": 0.0084, "coupling_taken_at": "N_O–Ti_In(+1)", "Sommerfeld_factor_at_300_K": 1.0, "coefficient_at_300_K_cm³_per_s": 1.2e-09, "cross_section_cm²": {"150 K": 1.8e-16, "450 K": 3.2e-16}, "its_activation_energy_near_300_K_eV": 0.02}}, "agreement_between_methods": {"the_level_lies": {"in the gap's upper half": "HSE06, DD-r²SCAN, HISS and r²SCAN"}, "the_lower_barrier_on_the_curves_is": {"the electron's": "HSE06, DD-r²SCAN and HISS", "neither, within 0.05 eV or both too high": "r²SCAN"}, "the_electron's_capture_is": {"not inverted": "HSE06 and r²SCAN", "inverted": "DD-r²SCAN and HISS"}, "the_hole's_capture_is": {"inverted": "HSE06, DD-r²SCAN, HISS and r²SCAN"}, "range_of_λ_among_the_hybrids_as_percent_of_its_mean": 17}, "atoms_in_HSE06": {"orbital_that_takes_the_carrier": "By Löwdin's projections at x = 0.5 and one k-point, which can make like atoms differ, it has 59% on N1 (mostly p), 10% on O4 (mostly p) and 5% on Ti1 (mostly d), and 1% on the half of the atoms that is furthest from the defect.", "bonds_and_near_distances_that_change_most_Å_from_+1_to_0": ["In3–N1 2.493 → 2.258", "O3–Ti1 1.975 → 2.121", "N1–Ti1 2.018 → 1.884", "In5–O4 2.236 → 2.143", "O4–In4 2.254 → 2.163", "O4–Ti1 2.141 → 2.208"], "columns": "atom | place at x = 0, in Å from the defect's middle | move to x = 1, in Å | moments at x = 0 and 1, in μB | Bader charges likewise", "nearest_atoms": ["N1 | -0.74 0.31 -0.61 | 0.05 0.10 -0.06 | 0.72 0.00 | -1.17 -1.53", "Ti1 | 0.74 -0.31 0.61 | -0.11 0.07 -0.11 | 0.00 0.00 | 2.38 2.33", "O1 | -0.30 -1.67 1.44 | -0.03 -0.01 0.00 | 0.02 0.00 | -1.29 -1.31", "O2 | 1.76 -1.67 -0.29 | -0.04 0.01 -0.04 | 0.00 0.00 | -1.30 -1.31", "O3 | 2.15 0.42 1.79 | 0.00 0.05 0.02 | 0.00 0.00 | -1.30 -1.32", "O4 | 1.75 0.94 -0.80 | 0.17 0.03 -0.01 | 0.09 0.00 | -1.29 -1.33", "O5 | -0.43 0.94 1.98 | -0.01 0.01 -0.01 | 0.01 0.00 | -1.32 -1.33", "In1 | -1.81 -0.59 -2.32 | 0.02 0.02 0.05 | 0.01 0.00 | 1.93 1.92", "In2 | -1.79 1.96 0.56 | -0.01 -0.03 -0.04 | 0.02 0.00 | 1.94 1.93", "In3 | 0.39 2.03 -2.02 | -0.03 -0.09 0.07 | 0.03 0.00 | 1.94 1.93", "In4 | 3.22 -0.55 -1.62 | 0.01 0.01 0.00 | 0.00 0.00 | 1.97 1.97", "In5 | 3.20 1.98 0.55 | 0.03 -0.02 0.01 | 0.00 0.00 | 1.98 1.97"]}, "curves_in_HSE06": {"columns": "x | Q in u½Å | the cell's energy in eV above its own minimum, of N_O–Ti_In(+1) | of N_O–Ti_In(0). Brackets mark a point that the curve leaves out, as one charge's electrons are changing their state there or before it, and a dash one that wasn't obtained.", "points": ["-1.79 | -4.50 | 2.604 | –", "-1.32 | -3.31 | 1.402 | (3.639)", "-0.86 | -2.17 | 0.601 | (2.621)", "-0.42 | -1.05 | 0.140 | 1.665", "0.00 | 0.00 | 0.000 | 0.880", "0.25 | 0.63 | 0.050 | 0.510", "0.50 | 1.25 | 0.200 | 0.233", "0.75 | 1.88 | 0.449 | 0.060", "1.00 | 2.51 | 0.792 | 0.000", "1.38 | 3.47 | 1.482 | 0.152", "1.76 | 4.40 | (2.233) | 0.617", "2.12 | 5.32 | – | 1.419", "2.49 | 6.24 | – | 2.625"]}, "host_crystal": {"primitive_cell_Å": ["5.0785 5.0785 5.0785", "5.0785 -5.0785 -5.0785", "-5.0785 5.0785 -5.0785"], "supercell_matrix": [[-1, 1, 0], [-1, -1, -2], [-1, -2, -1]], "nearest_image_Å": 14.4, "means_over_directions_in_r²SCAN": {"optical_permittivity": 4.31, "static_permittivity": 10.5, "mean_longitudinal_optical_phonon_meV": 70}, "masses_of_one_band_and_valley_in_HSE06": {"electron": {"density_of_states": 0.22, "harmonic_mean": 0.22}, "hole": {"density_of_states": 5.0, "harmonic_mean": 4.4}}}, "notes_on_the_results": {"notes_with_values_in_HSE06_unless_they_name_another_method": ["N_O–Ti_In(+1) is never the lowest charge (a negative U), by at least 0.21 eV: +2 and 0 are equal at 1.78 eV from the valence band's edge."]}, "run_times": ["HSE06 relaxation and search for lower electronic states in our DFT code, 3 runs (160 atoms): 24 to 30 s each on one H100.", "HSE06 in our DFT code: both charges' relaxations, the points of both curves, and the searches for lower electronic states (160 atoms): 240 s on one H100.", "HSE06 relaxation of the perfect supercell, and band edges in the primitive cell, in our DFT code (160 atoms): 18 s on one H200.", "HSE06 electron–phonon couplings with the band edges in our DFT code (160 atoms): 252 s on one H100.", "DD-r²SCAN in our DFT code: both charges' relaxations, the points of both curves, and the searches for lower electronic states (160 atoms): 329 s on one H100.", "DD-r²SCAN relaxation of the perfect supercell, and band edges in the primitive cell, in our DFT code (160 atoms): 17 s on one H100.", "HISS in our DFT code: both charges' relaxations, the points of both curves, and the searches for lower electronic states (160 atoms): 381 s on one H100.", "HISS relaxation of the perfect supercell, and band edges in the primitive cell, in our DFT code (160 atoms): 38 s on one H200.", "r²SCAN in our DFT code: both charges' relaxations, the points of both curves, and the searches for lower electronic states (160 atoms): 1,040 s on 32 vCPUs (AMD EPYC 9755).", "r²SCAN relaxation of the perfect supercell, and band edges in the primitive cell, in our DFT code (160 atoms): 28 s on 32 vCPUs (AMD EPYC)."]}